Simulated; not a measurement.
{"formula": "Cd5Mn3Cl16", "space_group": "Cm", "property": "relaxed structure and formation energy", "method": {"name": "r²SCAN+U+rVV10 (U = 1.7 eV on Mn)", "program": "dft", "known_error": "On oxides and halides with a U in our tests, it missed measured formation enthalpies by 0.03 eV per atom and volumes by 2% on average. Its competing phases and elements may have used any of our builds. Put on one zero, their energies agreed within 0.13 meV per atom in nine of ten, but about one magnetic run in fifty ended in another state."}, "notes": ["A learned potential took the relaxation's first steps, and DFT finished it. No distortion of lower symmetry was looked for, except any that an order of spins or orbitals brings, so the crystal may be unstable against one.", "The hull is built from a list of measured and predicted phases of these elements, in the same method. Most of those were relaxed by a learned potential and then loosely by DFT, which in a few left the potential's cell as it was.", "The energies of the metals with a U, and of O₂, F₂ and Cl₂, each have a shift that is fitted to measured formation enthalpies.", "A label such as Cd1 counts that element's sites, in the structure's order.", "The formation energy is relative to hcp Cd, Mn's fitted energy and Cl₂'s fitted energy.", "Our list of phases has no other structure of this formula, so none was compared.", "In our tests on five chlorides and bromides, the gap in r²SCAN with a U was up to 1.5 eV too narrow.", "r²SCAN+U+rVV10 can choose the wrong magnetic order, or give one to a crystal that really has none."], "caution": "Some of these results are doubtful; see the notes after them.", "structure": {"cell": {"a": 13.024, "b": 7.499, "c": 11.881, "beta": 90.47}, "sites": [["Cd", "2a", 0, 0, 0], ["Cd", "2a", 0.1669, 0, 0.736], ["Cd", "2a", 0.5003, 0, 0.2333], ["Cd", "4b", 0.4159, 0.2476, 0.4999], ["Mn", "2a", 0.6632, 0, 0.5001], ["Mn", "4b", 0.2475, 0.2477, 0.001], ["Cl", "2a", 0.1703, 0, 0.1208], ["Cl", "2a", 0.3237, 0, 0.879], ["Cl", "2a", 0.3383, 0, 0.3699], ["Cl", "2a", 0.5039, 0, 0.6234], ["Cl", "2a", 0.6698, 0, 0.1176], ["Cl", "2a", 0.826, 0, 0.3831], ["Cl", "2a", 0.8263, 0, 0.8865], ["Cl", "2a", 0.9924, 0, 0.6275], ["Cl", "4b", 0.0815, 0.2633, 0.374], ["Cl", "4b", 0.089, 0.2424, 0.875], ["Cl", "4b", 0.2474, 0.2593, 0.621], ["Cl", "4b", 0.4093, 0.2556, 0.1223]], "relaxed_in": "r²SCAN+U+rVV10 (U = 1.7 eV on Mn)", "before_relaxation": {"source": "a calculated one from the Alexandria database", "space_group": "Cm", "cell": {"a": 13.261, "b": 7.62, "c": 12.186, "beta": 90.68}, "sites": [["Cd", "2a", 0, 0, 0], ["Cd", "2a", 0.1677, 0, 0.7343], ["Cd", "2a", 0.5009, 0, 0.2311], ["Cd", "4b", 0.4159, 0.2469, 0.5], ["Mn", "2a", 0.6625, 0, 0.499], ["Mn", "4b", 0.2467, 0.2472, 0.0007], ["Cl", "2a", 0.1722, 0, 0.1158], ["Cl", "2a", 0.3197, 0, 0.8812], ["Cl", "2a", 0.3418, 0, 0.3693], ["Cl", "2a", 0.5062, 0, 0.6191], ["Cl", "2a", 0.6683, 0, 0.1125], ["Cl", "2a", 0.824, 0, 0.3885], ["Cl", "2a", 0.8237, 0, 0.8929], ["Cl", "2a", 0.9925, 0, 0.6254], ["Cl", "4b", 0.0806, 0.2693, 0.3747], ["Cl", "4b", 0.0917, 0.2378, 0.8761], ["Cl", "4b", 0.2452, 0.2583, 0.6165], ["Cl", "4b", 0.4082, 0.2534, 0.1179]]}}, "values": {"formation_energy_eV_per_atom": -1.45, "energy_above_hull_meV_per_atom": 10, "band_gap_eV": 3.4, "gap_is_direct": true, "least_direct_gap_eV": 3.4, "density_g_per_cm3": 3.7, "volume_Å3_per_atom": 24.17, "magnetic_order": "ferrimagnetic", "kind_of_order_is_decided_in_this_method": false, "net_moment_μB_per_formula_unit": 5.0, "dimensions_of_bonding": 3, "is_polar": true, "nearest_neighbours_Å": {"Mn–Cl": 2.54, "Cd–Cl": 2.6}, "neighbours": {"Cd1, Cd2, Cd3 and Cd4": "6 Cl at 2.60 to 2.67 Å [CdCl₆ octahedron, angles 84 to 97°]", "Mn1 and Mn2": "6 Cl at 2.54 to 2.56 Å [MnCl₆ octahedron, angles 84 to 94°]", "Cl1, Cl2, Cl5 and Cl7": "2 Mn at 2.55 to 2.56 Å and 1 Cd at 2.61 to 2.65 Å", "Cl3 and Cl8": "3 Cd at 2.60 to 2.67 Å", "Cl4, Cl6, Cl9, Cl10, Cl11 and Cl12": "1 Mn at 2.54 to 2.55 Å and 2 Cd at 2.60 to 2.66 Å"}, "shortest_distances_of_other_pairs_Å": {"Cd–Cd": 3.71, "Mn–Mn": 3.71, "Cd–Mn": 3.72}, "lowest_mixture_of_other_formulas": [{"formula": "CdCl2", "space_group": "R-3m", "share_of_atoms": 0.625, "formation_energy_eV_per_atom": -1.354, "structure_is_from": "the Materials Project"}, {"formula": "MnCl2", "space_group": "R-3m", "share_of_atoms": 0.375, "formation_energy_eV_per_atom": -1.635, "structure_is_from": "the Materials Project"}], "energy_above_that_mixture_meV_per_atom": 10}, "notes_on_the_results": {"notes": ["The lowest orders that were compared lie within 1 meV per magnetic atom of each other, so in this method the crystal would order only below about 10 K, if at all, unless other pairs of spins couple more strongly.", "Through its 6 Cl, each Cd shares edges with 1 to 3 Cd and 1 to 4 Mn, and corners with 2 to 4 Cd (Cd–Cl–Cd 126 to 128°) and 0 to 4 Mn. Through its 6 Cl, Mn1 shares edges with 5 Cd, and corners with 2 Cd. Through its 6 Cl, Mn2 shares edges with 3 Cd and 2 Mn, and corners with 2 Cd.", "The magnetic order is undecided, since the lowest states are too close to rank with confidence.", "Occupations of the d shells' natural orbitals, out of 1 for each spin, with U = 1.7 eV on Mn: Mn1, majority 1.00 × 5 and minority 0.09 × 2, 0.02 × 3; Mn2, majority 1.00 × 5 and minority 0.09 × 2, 0.02 × 3.", "The band gap is direct, at Γ. Both edges of the gap belong to the majority spin."]}, "run_times": {"relaxation_and_ground_state": ["The learned potential PET-OMat, first guess at the structure, which DFT may not use (24 atoms): 7 s on 4 vCPUs (Intel Xeon).", "r²SCAN+U+rVV10 single point, 24 runs (spin-polarised): from 9 s (24 atoms, 18 k-points) to 2.7 min (48 atoms, 45 k-points) on 16 vCPUs, summing to 12 min.", "r²SCAN+U+rVV10 relaxation (24 atoms, 18 k-points, spin-polarised, 6 steps): 35 s on 16 vCPUs (Intel Xeon).", "r²SCAN+U+rVV10 single point with band energies, 2 runs (24 atoms, 90 k-points, spin-polarised): 49 s (bands at 44 k-points) and 1.7 min (bands at 10 k-points) on 16 vCPUs.", "Together these used 4.1 vCPU-hours."]}}